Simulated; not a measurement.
{"formula": "Ca3TeO6", "space_group": "P2_1/c", "property": "point defect", "of": {"defect": "Cl on O's site", "site": ["O", "4e", 0.26, 0.7258, 0.43]}, "method": {"name": "HSE06 supercell at one k-point, with the atoms held where r²SCAN left them after a search in PBEsol, and corrected for its size", "program": "VASP 6.6.1, with our DFT code for the band gap and the permittivities, and pydefect 0.10.1 for the correction", "known_error": "Twenty donors' levels were 0.13 eV from measured ones on average, but the eight deeper than 0.1 eV were 0.3 off and the worst 1.2."}, "notes": ["VASP then ran HSE06 on three of the defect's structures and on the perfect cell, with the atoms held. Those are the states that were stable in r²SCAN or might become so, and the hybrid hasn't tested any other charge. The valence-band top is the perfect cell's highest level, moved by r²SCAN's step from its k-point to the true top, and the gap of 5.5 eV is HSE06's by our DFT code. These values leave out spin–orbit coupling, which hardly changes the ground state's gap.", "Only the nearest neighbours are listed, so longer bonds may be left out.", "The remaining notes are on the crystal's structure and ground state.", "The gap in r²SCAN is typically 20 to 30% too narrow, by our tests."], "caution": "Some of these results are doubtful; see the notes after them.", "values": {"host_band_gap_eV": 5.45, "stable_charges": [1, 0, -1], "transition_levels": [{"charges": "+1/0", "above_valence_band_eV": 3.92, "below_conduction_band_eV": 1.53}, {"charges": "0/-1", "above_valence_band_eV": 3.98, "below_conduction_band_eV": 1.47}]}, "structure": {"cell": {"a": 5.566, "b": 5.812, "c": 9.742, "beta": 124.55}, "sites": [["Ca", "2a", 0, 0, 0], ["Ca", "4e", 0.2288, 0.0549, 0.745], ["Te", "2d", 0.5, 0, 0.5], ["O", "4e", 0.1689, 0.1784, 0.4505], ["O", "4e", 0.26, 0.7258, 0.43], ["O", "4e", 0.3885, 0.0542, 0.2752]], "relaxed_in": "r²SCAN", "starting_structure": "a calculated one from the Materials Project"}, "ground_state": {"method": "r²SCAN", "program": "our DFT code", "energy_above_hull_meV_per_atom": 0, "magnetic_order": "none"}, "notes_on_the_results": {"notes": ["Charges from +1 to −1 were calculated, in a supercell of 80 atoms whose images lie 11.1 Å apart. There, at one mean-value k-point, away from Γ, VASP relaxed 13 defect structures with PBEsol, and then, with r²SCAN, the best at each charge that the defect held. A relaxation stops, often at its first step in the second functional, once it is predicted to gain under 4 meV more in the first or 8 meV in the second, and that gain is counted. One that runs out of steps may have up to 50 meV left. The size correction (after Kumagai and Oba) uses a static permittivity of 11.5 to 17.8 by axis. Of three sites it is on the one that is lowest at a charge of +1, by 0.11 and 0.33 eV in PBEsol. Its other charges were started only there, and on another site its levels may differ.", "As the Fermi level rises through the gap, the defect's charge goes from +1 to 0, then −1. (+1/0) lies 3.92 eV above the valence-band top and 1.53 eV below the conduction-band bottom. (0/−1) lies 3.98 eV above the valence-band top and 1.47 eV below the conduction-band bottom.", "Counting from the valence-band top, the study from r²SCAN's energies, in the same gap, has (+1/0) at 3.91 eV; (0/−1) at 4.03 eV.", "At a charge of +1, it has 1 Te at 2.48 Å, 4 Ca at 2.55 to 2.92 Å and 4 O at 2.88 to 3.01 Å, where O had 1 Te at 1.94 Å, 4 Ca at 2.32 to 2.98 Å and 3 O at 2.71 to 2.75 Å, and lies 0.3 Å off the site. At a charge of 0, with one unpaired electron and 87% of the atoms' spin on one Te and four O, it has 4 Ca at 2.49 to 2.89 Å, 1 Te at 2.64 Å and 2 O at 2.98 to 3.03 Å, where O had 1 Te at 1.94 Å and 4 Ca at 2.32 to 2.98 Å, and lies 0.5 Å off the site. At a charge of −1, it has 4 Ca at 2.46 to 2.92 Å, 1 Te at 2.71 Å and 2 O at 2.94 to 2.99 Å, where O had 1 Te at 1.94 Å and 4 Ca at 2.32 to 2.98 Å, and lies 0.6 Å off the site.", "The charge 0 is stable by only 0.03 eV, which is within this method's error, so it may not be stable at all. HSE06 often makes so wide a gap too narrow, by a few tenths of an eV or, in the widest, by over 2 eV, so levels may lie further from one edge or both than is given, and one just inside the true gap may be missed.", "Another form of this crystal is 2 meV per atom lower, so this one may be unstable to a distortion that this supercell can't hold."]}, "run_times": {"this_property": ["Our DFT code, r²SCAN single point (20 atoms, 36 k-points): 16 s on 4 vCPUs (AMD EPYC).", "Our DFT code, HSE06 single point with band energies (20 atoms, 24 k-points, bands at 5 k-points): 96 s on 16 vCPUs (AMD EPYC).", "Our DFT code, r²SCAN single point with band energies (20 atoms, 72 k-points, bands at 4 k-points): 18 s on 4 vCPUs (AMD EPYC).", "Our DFT code, r²SCAN DFPT Γ-point phonons, permittivity and Born charges with their ground state (20 atoms, 36 k-points, further k-points of its own for the field's response): 42 s on 16 vCPUs (AMD EPYC).", "pydefect, finite-size charge corrections, 14 runs: 2 to 3 s each on 4 vCPUs, summing to 41 s.", "Its runs, timed or not, include those on the perfect crystal, and the semilocal search for the defect's structures."]}}